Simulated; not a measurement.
{"formula": "ZnCoMnF6", "space_group": "P-31c", "property": "band gap and magnetic moments under pressure", "method": {"name": "r²SCAN+U (U = 2.3 eV on Co and 1.7 eV on Mn), from cells of slightly less and more volume with the shape and atoms relaxed, at 0 K", "program": "dft", "known_error": "In our tests of r²SCAN on nine mostly stiff crystals without moments, the gap's dE/d ln V was on average 1.0 eV from the measured one and its dE/dP 7 meV per GPa, though a soft crystal's error per GPa can be many times that, and those tests say nothing of a magnet's slopes."}, "notes": ["The remaining notes are on the crystal's structure and ground state.", "In our tests on five chlorides and bromides, the gap in r²SCAN with a U was up to 1.5 eV too narrow. We have tested no fluoride, whose gap may be several eV too narrow.", "r²SCAN+U can choose the wrong magnetic order, or give one to a crystal that really has none."], "values": {"gap_slope_with_pressure_meV_per_GPa": -17.8, "gap_slope_with_log_volume_eV": 1.68, "least_direct_gap_slope_with_log_volume_eV": 1.68, "log_moment_slope_with_log_volume": 0.05, "hydrostatic_bulk_modulus_GPa": 94.3}, "structure": {"cell": {"a": 5.233, "c": 9.107}, "sites": [["Zn", "2c", "1/3", "2/3", 0.25], ["Co", "2d", "2/3", "1/3", 0.25], ["Mn", "2b", 0, 0, 0], ["F", "12i", -0.0022, 0.338, 0.632]], "relaxed_in": "r²SCAN+U (U = 2.3 eV on Co and 1.7 eV on Mn)", "starting_structure": "a calculated one from the Alexandria database"}, "ground_state": {"method": "r²SCAN+U", "program": "dft", "energy_above_hull_meV_per_atom": 15, "band_gap_eV": 3.26, "magnetic_order": "ferrimagnetic"}, "notes_on_the_results": {"notes": ["With 2% less and more volume (steps of 0.02 in ln V), and the shape and atoms relaxed, in the same magnetic order, the pressure changes by +1.96 and −1.81 GPa, which is a bulk modulus of 94.3 GPa. Each 1% of volume changes a by 0.18% and c by 0.65%.", "The r²SCAN+U gap changes by −35 meV when squeezed and by +32 meV when stretched, so dE/d ln V is 1.68 eV and dE/dP is −17.8 meV per GPa.", "The gap stays direct, so the least direct gap has nearly the same slope.", "The integral of the spin density's size, which is 0.87 μB per atom, changes by −0.11% when squeezed and by +0.11% when stretched, so d ln m/d ln V is 0.05. The net moment doesn't change."]}, "run_times": {"this_property": ["r²SCAN+U relaxation in a fixed cell, 5 runs (18 atoms, 196 k-points, spin-polarised): from 16 s (1 step) to 22 s (3 steps) on 16 vCPUs, summing to 91 s.", "r²SCAN+U single point with band energies, 3 runs (18 atoms, 196 k-points, bands at 25 k-points, spin-polarised): 14 to 22 s each on 16 vCPUs, summing to 54 s.", "Together these used 39 vCPU-minutes."]}}